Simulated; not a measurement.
{"formula": "Fe2AlO2(BO3)", "space_group": "Pbam", "property": "a calculation that gave no result", "of": {"calculation": "magnetocrystalline anisotropy", "settings": {"functional": "r2SCAN", "self-consistent": false}}, "method": {"name": "magnetocrystalline anisotropy, for the crystal as relaxed in r²SCAN+U (U = 2.5 eV on Fe)", "program": "dft"}, "notes": ["The remaining notes are on the crystal's structure and ground state.", "In our tests on oxides, the gap in r²SCAN with a U missed measured ones by 0.5 eV on average, and was about as often too wide as too narrow.", "r²SCAN+U can choose the wrong magnetic order, or give one to a crystal that really has none."], "caution": "The crystal's structure or ground state is in some doubt; see the notes after the results.", "structure": {"cell": {"a": 9.604, "b": 12.112, "c": 2.927}, "sites": [["Fe", "2a", 0, 0, 0], ["Fe", "2d", 0, 0.5, 0.5], ["Fe", "4g", 0.0094, 0.2714, 0], ["Al", "4h", 0.2411, 0.8851, 0.5], ["B", "4h", 0.2427, 0.1362, 0.5], ["O", "4g", 0.1146, 0.8591, 0], ["O", "4g", 0.1332, 0.4138, 0], ["O", "4h", 0.115, 0.6376, 0.5], ["O", "4h", 0.1684, 0.0383, 0.5], ["O", "4h", 0.1748, 0.2364, 0.5]], "relaxed_in": "r²SCAN+U (U = 2.5 eV on Fe)", "starting_structure": "a calculated one from the Materials Project"}, "ground_state": {"method": "r²SCAN+U", "program": "dft", "energy_above_hull_meV_per_atom": 1, "magnetic_order": "ferrimagnetic", "kind_of_order_is_decided_in_this_method": false}, "notes_on_the_results": {"notes": ["The anisotropy is not settled, since the spins' response to spin–orbit coupling comes out unstable. An unstable response may be the method's fault, or the calculated collinear order may be no minimum.", "The remaining notes are on the crystal's structure and ground state.", "The lowest calculated mixture of competing phases rests on the fitted energy of Fe, with which that metal's compounds are usually off by 0.1 eV for each of its atoms, and seldom by over 0.3. Alloys and other metal-rich compounds of Fe are left out in r²SCAN+U, and one of them might lower the mixture.", "The magnetic order is undecided, since the lowest states are too close to rank with confidence.", "In rougher runs, whose k-points may differ, another magnetic order lies only 2.2 meV per Fe above the one that is given, and has a gap in r²SCAN+U that is about 0.6 eV wider."]}, "run_times": {"this_calculation": ["r²SCAN single point with force-theorem magnetic anisotropy, stopped by an error, 3 runs (36 atoms, 32 k-points, spin-polarised): 3.9 to 6.2 min each on 16 vCPUs (AMD EPYC), summing to 15 min."]}}